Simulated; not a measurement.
{"formula": "Na2EuInSb2", "space_group": "Pmc2_1", "property": "magnetic ground state among collinear orders", "method": {"name": "r²SCAN+rVV10", "program": "dft", "known_error": "On compounds whose moments are Eu's in our tests, it told rightly whether a magnet has a net moment or is an antiferromagnet in 40 of 65, gave a net moment to 25 of the 51 antiferromagnets, and gave moments to all 6 that have no magnetic order. Its competing phases and elements may have used any of our builds. Put on one zero, their energies agreed within 0.13 meV per atom in nine of ten, but about one magnetic run in fifty ended in another state."}, "notes": ["The moments are spins alone, and a site's is that within a sphere whose radius is about 0.4 of its atom's shortest bond.", "The values with spin–orbit coupling rest on a further run, with no atom moved and the spins started along c. All the others leave it out.", "r²SCAN can make the volume of a compound of divalent Eu 5% too small."], "caution": "Some of these results are doubtful; see the notes after them.", "values": {"magnetic_order": "antiferromagnetic", "kind_of_order_is_decided_in_this_method": true, "net_moment_μB_per_formula_unit": 0.0, "site_moments_μB": {"Eu": [6.88, -6.88]}, "with_spin_orbit": {"sizes_of_spin_moments_μB": {"Eu": 6.85}}, "without_it_on_the_same_k_points": {"sizes_of_spin_moments_μB": {"Eu": 6.88}}, "list_of_orders": [{"order": "the ground state's order (spins opposed in all of the Eu–Eu pairs at 4.42 Å, none at 4.56 Å and none at 9.10 Å)", "energy_meV_per_magnetic_atom": -7.7}, {"order": "spins opposed in all of the Eu–Eu pairs at 4.42 Å, none at 4.56 Å and all at 9.10 Å", "energy_meV_per_magnetic_atom": -7.4}, {"order": "spins opposed in none of the Eu–Eu pairs at 4.42 Å, all at 4.56 Å and none at 9.10 Å", "energy_meV_per_magnetic_atom": -2.6}, {"order": "spins opposed in half of the Eu–Eu pairs at 4.42 Å, none at 4.56 Å and none at 9.10 Å", "energy_meV_per_magnetic_atom": -2.3}, {"order": "parallel spins", "energy_meV_per_magnetic_atom": 0}]}, "structure": {"cell": {"a": 4.561, "b": 9.098, "c": 8.592}, "sites": [["Na", "2a", 0, 0.1797, 0], ["Na", "2b", 0.5, 0.0836, 0.321], ["Eu", "2a", 0, 0.4429, 0.3984], ["In", "2b", 0.5, 0.3031, 0.7374], ["Sb", "2a", 0, 0.1418, 0.6092], ["Sb", "2b", 0.5, 0.3934, 0.1236]], "relaxed_in": "r²SCAN+rVV10", "starting_structure": "a calculated one, made by putting other elements into a structure from the Materials Project or the Crystallography Open Database and relaxing it with the learned potential PET-OMat"}, "ground_state": {"method": "r²SCAN+rVV10", "program": "dft", "energy_above_hull_meV_per_atom": 58}, "notes_on_the_results": {"notes": ["By their coarse meshes of k-points, the list's energies can be several meV off.", "Spins are opposed in all of the Eu–Eu pairs at 4.42 Å and in none at 4.56 Å. The spins form alternating (001) layers, 4.3 Å apart.", "This is the lowest state found from 12 collinear starts. The list's distances and energies, per Eu, are from rougher runs with fewer k-points, on the structure relaxed from parallel spins. With the full k-points, and relaxed only where that promised a gain, this state lies 7.5 meV per Eu below parallel spins. Relaxing this order promised next to no gain, so its structure is the one to which the parallel start relaxed. The list leaves out further states, from −2.1 up.", "r²SCAN puts europium's filled 4f states too high, which often closes a gap. In that functional the crystal's electrons nearly fill whole bands, so the real one may well be a semiconductor.", "r²SCAN+rVV10 can choose the wrong magnetic order in a metal."]}}